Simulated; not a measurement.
{"molecule": "Zr(iPr)Cl3", "what": "The cross section and rate for the ionisation of trichloro(isopropyl)zirconium by electrons, with its polarisability, in the gas", "formula": "C3H7Cl3Zr", "ligands": {"iPr": "isopropyl"}, "about": "Each species is calculated as one molecule in vacuum, in its lowest form found. Molecules are chosen to fill series, and some have never been made.", "series": ["The ions of M(iPr)Cl3, in the gas", "The ions of ZrCl3X, in the gas"], "method": {"structure": "The lowest form found of the neutral, a singlet, from starts that the learned potential OrbMol-v2 proposed. It was relaxed in ωB97X-D3(BJ), in PySCF.", "cross_section": "The binary-encounter-Bethe (BEB) model of Kim and Rudd (Phys. Rev. A 50, 3954), a formula with no fitted constant, on the binding and kinetic energies of Hartree–Fock orbitals from PySCF 2.15.1. Those are in def2-TZVP. The level with the largest share (100%) of the orbital that ωB97X-D3(BJ)'s ion lacks is moved to ωB97M-V's vertical ionisation energy, as is any that lies above that, and the others keep Hartree–Fock's energies, which are often too deep. The rates depend strongly on those levels, so they're rougher than the peak. It's the total over all the ions that a collision gives, but leaves out excitation followed by autoionisation. Orbitals of like energies are listed together. Atoms beyond Ne have that basis uncontracted, and SBKJC core potentials, after Huo and Kim (Chem. Phys. Lett. 319, 576). Ionisation from those cores is left out.", "on_G₀W₀'s_levels": "The same sum, on ωB97X-D3(BJ)'s orbitals in that basis, with their binding energies from PySCF's G₀W₀ (density-fitted, by analytic continuation), and with no level moved. Each estimates a band of the photoelectron spectrum, without spin–orbit coupling, though beyond about 20 eV a real band often breaks up into satellites. Levels that DFT puts deeper than 40 eV only keep DFT's energies, and are marked so. A level's make-up is Löwdin's, in the free atoms' orbitals.", "dipole_and_polarisability": "ωB97M-V without its VV10 term, in PySCF, with all electrons in x2c-TZVPPall and diffuse functions. The polarisability is the electronic part alone, from the dipole in small static fields."}, "checks_against_measurements": ["On 1 measured peak cross section of a transition metal's compound, BEB on Hartree–Fock's levels is off by 0.30 Å² (2.0%), but that is too few to judge. BEB on G₀W₀'s levels is off by 9.7%.", "The rates, and the cross sections away from the peak, aren't checked.", "On 23 measured first photoelectron bands of transition metals' compounds (mostly closed shells), G₀W₀ is off by a mean of 0.25 eV (2.6%) and at most 0.7 eV, which passes the limit of 5% that was set beforehand. Their deeper levels aren't checked.", "On 16 measured polarisabilities (of hydrides, halides, three metallocenes and OsO4), ωB97M-V is off by a mean of 0.31 Å³ (3.6%), which passes the limit of 6% that was set beforehand, as do its trends. It had no case like this one, so this counts as unchecked."], "vertical_ionisation_energy_eV": {"ωB97M-V": 9.29, "PBE0-D3(BJ)": 9.12, "r²SCAN-D4": 8.95, "B2GP-PLYP-D3(BJ)": 9.24, "CCSD(T)": 9.34}, "Hartree–Fock_orbitals_[binding_eV,kinetic_eV,electrons]": [[10.4, 35.0, 2, "moved to the ionisation energy"], [12.6, 23.5, 2], [12.9, 23.2, 4], [13.3, 22.9, 6], [13.6, 29.1, 2], [13.7, 32.0, 2], [14.2, 26.1, 4], [14.4, 24.4, 2], [15.1, 26.5, 2], [15.7, 27.4, 2], [16.6, 24.5, 2], [17.2, 24.6, 2], [21.7, 33.9, 2], [25.8, 34.7, 2], [28.9, 34.1, 2], [29.3, 16.3, 6], [43.3, 40.3, 6], [70.7, 27.8, 2], [305.8, 435.9, 6]], "BEB_cross_section_Å²": {"10 eV": 0.105, "12 eV": 0.412, "15 eV": 2.09, "20 eV": 7.07, "30 eV": 13.8, "50 eV": 19.4, "70 eV": 20.5, "100 eV": 19.9, "200 eV": 15.7, "500 eV": 9.12, "1000 eV": 5.5}, "its_peak": {"eV": 74, "Å²": 20.6}, "BEB_rate_coefficient_for_Maxwellian_electrons_m³_per_s": {"kT = 2 eV": {"value": 3.5e-16, "with_the_methods'_highest_and_lowest_ionisation_energies": [3.4e-16, 3.9e-16]}, "kT = 3 eV": {"value": 3.3e-15, "with_the_methods'_highest_and_lowest_ionisation_energies": [3.2e-15, 3.5e-15]}, "kT = 5 eV": {"value": 2.4e-14, "with_the_methods'_highest_and_lowest_ionisation_energies": [2.4e-14, 2.5e-14]}, "kT = 10 eV": {"value": 1.4e-13, "with_the_methods'_highest_and_lowest_ionisation_energies": [1.4e-13, 1.4e-13]}}, "on_G₀W₀'s_levels": {"G₀W₀_levels_[binding_eV,kinetic_eV,electrons,make-up]": [[9.5, 35.8, 2, "54% C 2p"], [11.8, 23.9, 2, "99% Cl 3p"], [12.0, 23.6, 4, "95% Cl 3p"], [12.3, 23.3, 2, "84% Cl 3p"], [12.5, 26.0, 6, "57% Cl 3p, 22% C 2p"], [12.7, 30.8, 2, "55% C 2p, 20% H 1s"], [13.1, 26.3, 4, "75% Cl 3p"], [13.3, 24.7, 2, "84% Cl 3p"], [14.2, 26.9, 2, "56% C 2p, 35% H 1s"], [14.6, 28.1, 2, "67% C 2p, 25% H 1s"], [15.4, 24.8, 2, "66% C 2p, 27% H 1s"], [15.9, 25.2, 2, "66% C 2p, 25% H 1s"], [19.3, 34.6, 2, "33% C 2s, 32% H 1s"], [22.7, 35.7, 2, "49% C 2s, 33% H 1s"], [24.5, 16.3, 6, "88% Cl 3s"], [24.9, 35.0, 2, "60% C 2s, 23% H 1s"], [38.1, 40.3, 6, "97% Zr 4p"], [62.2, 27.8, 2, "97% Zr 4s", "DFT's"], [279.8, 435.5, 6, "99% C 1s", "DFT's"]], "BEB_cross_section_Å²": {"10 eV": 0.0649, "12 eV": 0.373, "15 eV": 3.23, "20 eV": 8.96, "30 eV": 16.6, "50 eV": 22.4, "70 eV": 23.4, "100 eV": 22.5, "200 eV": 17.5, "500 eV": 10.1, "1000 eV": 6.06}, "its_peak": {"eV": 70, "Å²": 23.4}, "BEB_rate_coefficient_for_Maxwellian_electrons_m³_per_s": {"kT = 2 eV": 4.6e-16, "kT = 3 eV": 4.3e-15, "kT = 5 eV": 3.1e-14, "kT = 10 eV": 1.6e-13}, "agreement": "Its first level, at 9.52 eV, is 3% above ωB97M-V's vertical ionisation energy. Its peak is 14% above that on Hartree–Fock's levels, and its rate at kT = 3 eV is 32% above theirs."}, "in_ωB97M-V": {"dipole_moment_D": 2.02, "mean_polarisability_Å³": 18.1}, "atoms_in_ωB97X-D3(BJ)_Å": "Zr 0.000 0.000 0.000; C 1.571 -0.671 -2.506; C 0.735 -1.416 -1.458; C 1.519 -2.517 -0.731; H 1.962 -1.368 -3.269; H 2.445 -0.176 -2.048; H 0.987 0.099 -3.036; H -0.168 -1.849 -1.934; H 0.898 -3.059 0.000; H 1.909 -3.263 -1.447; H 2.391 -2.104 -0.194; Cl -1.321 -1.259 1.453; Cl -1.237 1.554 -1.223; Cl 1.924 0.889 0.981", "run_times": ["ωB97X-D3(BJ) relaxations of a neutral species, with its vibrations, and its single points in four functionals and with spin–orbit coupling, and its ions at that structure, its Hartree–Fock orbitals and its dipole in small fields, in PySCF (14 atoms): 839 s on 8 vCPUs (AMD EPYC).", "ωB97X-D3(BJ) single points of a neutral and its cation, with the neutral's Hartree–Fock orbitals and G0W0 levels, in PySCF (14 atoms): 334 s on 8 vCPUs (AMD EPYC)."]}